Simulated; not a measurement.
{"formula": "BaGa2As2O7", "space_group": "R32", "property": "quasiparticle band gap", "method": {"name": "G₀W₀ from r²SCAN, without phonons or spin–orbit coupling, but for the values that name the coupling", "program": "dft", "known_error": "In our tests on 25 oxides such as SnO₂, CaO and LaAlO₃, G₀W₀ from r²SCAN missed 12 measured band gaps by 0.4 eV on average, either way, and lay 0.3 above 13 edges of absorption."}, "notes": ["For the gap with spin–orbit coupling, each band edge is moved as the coupling moves it in r²SCAN.", "Excitons absorb light below this gap: by some tens of meV in a covalent semiconductor, by up to several tenths of an eV in an oxide, and by 1 to 4 eV where molecular ions or separate groups, such as NO₂⁻ or VO₄³⁻, hold them.", "The DFT code gives the quasiparticle levels, and our own scripts extrapolate them in plane waves and k-points and interpolate them onto a denser mesh of k-points.", "Coordinates of k are in the reciprocal axes of the conventional cell."], "values": {"band_gap_eV": 6.74, "gap_type": "indirect", "valence_top_at": "Γ", "conduction_bottom_at": "near k = (0.3, 0.35, 1)", "least_direct_gap_eV": 6.83, "least_direct_gap_at": "near k = (0.3, 0.3, 1.4)", "numerical_error_eV": 0.07, "quasiparticle_weight_at_valence_top": 0.79, "quasiparticle_weight_at_conduction_bottom": 0.83, "gap_between_the_same_states_in_r²SCAN_eV": 4.54, "gap_between_the_same_states_with_bare_exchange_eV": 12.4, "band_gap_with_spin_orbit_eV": 6.73, "conduction_bottom_with_spin_orbit_at": "near k = (0.29, 0.36, 0.89)", "least_direct_gap_with_spin_orbit_eV": 6.83}, "structure": {"cell": {"a": 5.357, "c": 25.048}, "sites": [["Ba", "3a", 0, 0, 0], ["Ga", "6c", 0, 0, 0.4296], ["As", "6c", 0, 0, 0.2302], ["O", "3b", 0, 0, 0.5], ["O", "18f", 0.019, 0.5953, 0.9336]], "relaxed_in": "r²SCAN", "starting_structure": "a calculated one, made by putting other elements into a structure from the Materials Project or the Crystallography Open Database and relaxing it with the learned potential PET-OMat"}, "ground_state": {"method": "r²SCAN", "program": "dft", "energy_above_hull_meV_per_atom": 0, "band_gap_eV": 4.54, "magnetic_order": "none"}, "notes_on_the_results": {"notes": ["On 32 k-points, with the screening and the empty bands cut off at 100 eV, G₀W₀'s gap is an unconverged 6.41 eV. Extrapolating the mesh, from 16 and 32 points, changes that by −0.01 eV. Extrapolating the basis, by runs with harder PAW files and cutoffs of up to 260 eV on a coarser mesh, and by a remainder that is fitted to higher cutoffs in small cells, changes it by +0.34 eV. An edge lies between the mesh's points, where the correction is interpolated. The numerical error is about ±0.07 eV, mostly from the basis.", "Spin–orbit coupling changes r²SCAN's gap by under 0.02 eV."]}, "run_times": {"this_property": ["G₀W₀@r²SCAN quasiparticle energies with their ground state, 5 runs (12 atoms): from 9 s (4 k-points, 525 bands, 100 eV screening cutoff) to 47 s (32 k-points, 525 bands, 100 eV screening cutoff) on 4 vCPUs (Intel Xeon), summing to 2.2 min.", "G₀W₀@r²SCAN quasiparticle energies with their ground state (12 atoms, 4 k-points, 2,037 bands, 260 eV screening cutoff): 35 s on 16 vCPUs (Intel Xeon).", "r²SCAN+SOC single point with band energies (12 atoms, 49 k-points, with a search for the band edges over many further k-points): 50 s on 4 vCPUs (Intel Xeon 6975P-C).", "r²SCAN single point with band energies (12 atoms, 49 k-points, bands at 3 k-points): 8 s on 4 vCPUs (Intel Xeon 6975P-C).", "Together these used 22 vCPU-minutes."]}}